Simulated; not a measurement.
{"formula": "Ru3IrO8", "space_group": "Immm", "property": "dilute substitutional solute", "of": {"solute": "Al"}, "method": {"name": "r²SCAN supercell, relaxed in a fixed cell and corrected for its strain", "program": "dft", "known_error": "In pure non-magnetic metals, plain r²SCAN missed 22 measured heats of solution by 0.13 eV on average and up to 0.5, 32 changes of volume by 0.6 Å³ and up to 3.8, with transition metals' the worst, and 18 bindings with a vacancy by 0.07 eV and up to 0.2, and all three heats at saturation were 0.3 to 0.7 eV too high; no compound was checked; no magnet was checked in this functional."}, "notes": ["No site between the atoms was calculated. Each relaxation kept its starting symmetry, so a lower form with less would have been missed. Zero-point motion and the entropy of vibrations are left out.", "An element's sites are numbered in the order in which the structure lists them.", "The values leave out spin–orbit coupling.", "The remaining notes are on the crystal's structure and ground state.", "Without a U, r²SCAN can turn an insulating oxide or halide with moments into a metal.", "The magnetic orders were compared without spin–orbit coupling, which is strong on Ru, and can change which is lowest.", "r²SCAN can give a metal moments that are too large, or that the real one lacks, and can choose the wrong order."], "values": {"replaces": "Ru", "site": ["Ru", "4f", 0.2507, 0.5, 0], "heat_of_solution_from_its_element_eV": -6.01, "chemical_potential_of_the_replaced_atom_for_that_heat_from_its_element_eV": -1.38, "heat_of_solution_at_saturation_eV": 0.61, "change_of_volume_Å3_per_solute_atom": -4.3}, "structure": {"cell": {"a": 6.259, "b": 6.347, "c": 6.341}, "sites": [["Ru", "2a", 0, 0, 0], ["Ru", "4f", 0.2507, 0.5, 0], ["Ir", "2b", 0, 0.5, 0.5], ["O", "4i", 0, 0, 0.3058], ["O", "4j", 0.5, 0, 0.3061], ["O", "8n", 0.2496, 0.1941, 0]], "relaxed_in": "r²SCAN", "starting_structure": "an ordered model of a disordered alloy, made by putting other elements into a structure from the Materials Project or the Crystallography Open Database and relaxing it with the learned potential PET-OMat"}, "ground_state": {"method": "r²SCAN", "program": "dft", "energy_above_hull_meV_per_atom": 0, "magnetic_order": "ferrimagnetic"}, "notes_on_the_results": {"notes": ["One atom of Al took the place of one of Ru or Ir or O in a ferrimagnetic supercell of 96 atoms that repeats every 10.9 Å, and the atoms were relaxed in the fixed cell. Each of six unlike sites was calculated.", "Its heat of solution on Ru2 is −6.01 eV, counted from fcc Al (space group Fm-3m), so dissolving it gives off heat. That is for the growth of the host that favours the solute most, with a chemical potential, counted from the element at 0 K, of −1.38 eV for Ru, in equilibrium with O₂ gas at 1000 K and 1 bar and solid Ru₂IrO₆ from our own calculations. It would be −5.91 eV on Ir, −5.88 eV on Ru1, 1.90 eV on O3, 4.67 eV on O2 and 4.78 eV on O1, in the growth that favours each. So those differences aren't site preferences. In a growth in which the host is poorest in Ru, the Al prefers the site of Ru2 to that of Ir by 0.10 eV. In a growth in which the host is poorest in Ir, the Al prefers the site of Ru2 to that of Ir by 0.10 eV. In a growth in which the host is poorest in O, the Al prefers the site of Ru2 to that of Ir by 0.10 eV. At saturation the heat on Ru2 is 0.61 eV, with chemical potentials, counted from the elements at 0 K, of −6.62 eV for Al and −1.38 eV for Ru, in equilibrium with O₂ gas at 1000 K and 1 bar, solid Ru₂IrO₆ from our own calculations and solid Al₂O₃ from the Materials Project. That heat depends on how stable solid Ru₂IrO₆ really is, for which only a predicted structure was used. The higher that is, the less dissolves.", "Relaxing moves the nearest atoms: 6 O by 0.05 Å inwards on average. By the cell's stress and the host's bulk modulus, each atom of Al would shrink the crystal by 4.3 Å³, or 41% of a mean atom's volume. For the fixed cell's strain, 0.01 eV has been taken off its energy there. The Al has next to no moment. It changes the crystal's net moment by −0.97 μB."]}, "run_times": {"this_property": ["Choice of a supercell: 4 s on 16 vCPUs (AMD EPYC).", "r²SCAN single point (12 atoms, 1,536 k-points, spin-polarised): 89 s on 4 vCPUs (Intel Xeon 6975P-C).", "r²SCAN single point, 4 runs (spin-polarised): from 26 s (12 atoms, 1,536 k-points) to 5.8 min (96 atoms, 192 k-points) on 16 vCPUs (AMD EPYC), summing to 12 min.", "r²SCAN single point, 4 runs (96 atoms, 192 k-points, spin-polarised): 6.6 to 8.1 min each on 32 vCPUs (AMD EPYC), summing to 28 min.", "r²SCAN relaxation in a fixed cell, 12 runs (96 atoms, 3×3×3 k-mesh, spin-polarised): from 86 s (4 steps) to 17 min (22 steps) on 16 vCPUs (AMD EPYC), summing to 61 min.", "Together these used 35 vCPU-hours.", "Its runs, timed or not, include those on the perfect crystal, but not any shared ones behind its elements' energies and its competing phases."]}}